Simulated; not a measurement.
{"formula": "Nb2WGa2", "space_group": "P4/mbm", "property": "orbital make-up of the electronic states", "method": {"name": "r²SCAN, with Löwdin's projections of the states", "program": "our DFT code", "known_error": "In our tests on 61 crystals, our DFT code and VASP agreed within 0.05 eV on a centre and 1 point on a share nine times in ten, but another choice of orbitals often changes a share by 10 to 60% of itself, and typically moves a centre by 0.1 eV, or by 0.3 for an early metal's d and 0.7 for a metal's p."}, "notes": ["Our DFT code projects the states on free atoms' orbitals, made orthogonal by Löwdin's method, and our own script averages over energy, so counts and shares are approximate.", "A shell's centre is the mean energy of the middle 80% of its filled states, over all its element's atoms, and its marks are the means around their 10% and 90% points. Its count includes its share of the bonds, so a formally empty shell has one too.", "Energies are from the Fermi level, and states are counted down to −17 eV. A shell may have gaps between its marks, so its centre is a mean and needn't be a level. Weight in a distant band can pull a mark far out, and the centre too.", "Densities of states are of both spins, and are converged to about 5%, except beside narrow peaks and in dips. Those at the Fermi level are averaged over about 0.1 eV, so beside a steep edge they take in its tail.", "The rest of the states lies in shells that aren't named, such as most elements' outer s, or in no orbital, as between the atoms. Most metals' empty p shells aren't projected on, so their neighbours' counts and shares take in part of that weight.", "These states are calculated without spin–orbit coupling, which would split W 5d."], "structure": {"cell": {"a": 6.761, "c": 3.516}, "sites": [["Nb", "4g", 0.1753, 0.6753, 0], ["W", "2b", 0, 0, 0.5], ["Ga", "4h", 0.3726, 0.8726, 0.5]], "relaxed_in": "r²SCAN", "starting_structure": "a calculated one from the Alexandria database"}, "values": {"filled_shells": {"Nb 4d": {"electrons_per_atom": 4.3, "centre_eV": -2.58, "lower_mark_eV": -6.0, "upper_mark_eV": -0.9}, "W 5d": {"electrons_per_atom": 4.9, "centre_eV": -2.32, "lower_mark_eV": -4.7, "upper_mark_eV": -0.9}, "Ga 4s": {"electrons_per_atom": 1.0, "centre_eV": -7.73, "lower_mark_eV": -9.7, "upper_mark_eV": -4.2}, "Ga 4p": {"electrons_per_atom": 2.3, "centre_eV": -3.48, "lower_mark_eV": -7.0, "upper_mark_eV": -1.7}}, "states_at_the_fermi_level_per_eV_per_atom": 0.31, "mean_states_per_eV_per_atom_in_ranges_from_the_fermi_level": {"−1.5 to 0 eV": 0.42, "−0.3 to 0 eV": 0.29, "0 to 0.3 eV": 0.41, "0 to 1.5 eV": 0.62}, "shares_at_the_fermi_level_percent": {"Nb 4d": 59, "W 5d": 31, "Ga 4p": 7, "the rest": 3}, "states_at_the_fermi_level_per_eV_per_atom_of_its_element": {"Nb 4d": 0.45, "W 5d": 0.47, "Ga 4s": 0.003, "Ga 4p": 0.058}}, "ground_state": {"method": "r²SCAN", "program": "our DFT code", "energy_above_hull_meV_per_atom": 50, "magnetic_order": "none"}, "notes_on_the_results": {"notes": ["Within 1.5 eV of the Fermi level the density of states, per eV and atom and averaged over about 0.1 eV, is highest (0.91) at +1.15 eV. Within 1.5 eV of the Fermi level it is lowest (0.26) at −0.10 eV."]}, "run_times": {"this_property": ["Our DFT code, r²SCAN single point with density of states (10 atoms, 360 k-points, 1,900-point k-mesh for the density of states): 22 s on 16 vCPUs (Intel Xeon)."]}}